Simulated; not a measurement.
{"formula": "BaCaCrF7", "space_group": "P2/c", "property": "band gap", "method": {"name": "HSE06, without phonons or spin–orbit coupling", "program": "dft", "known_error": "In our tests on 44 magnetic insulators of 3d metals, HSE06 missed the measured gap, mostly an edge of absorption, by 0.7 eV on average, and was usually too wide."}, "notes": ["The least direct gap is taken within one spin.", "Excitations within a partly filled d shell can absorb light far below this gap.", "Coordinates of k are in the reciprocal axes of the conventional cell.", "The remaining notes are on the crystal's structure and ground state.", "r²SCAN+U can choose the wrong magnetic order, or give one to a crystal that really has none."], "caution": "The crystal's structure or ground state is in some doubt; see the notes after the results.", "values": {"band_gap_eV": 5.93, "gap_type": "indirect, but nearly direct", "valence_top_at": "zone-boundary point k = (0.5, 0, 0)", "conduction_bottom_at": "zone-boundary point k = (0.5, 0.5, 0)", "least_direct_gap_eV": 5.94, "least_direct_gap_at": "zone-boundary point k = (0.5, 0.5, 0)", "sizes_of_the_largest_moments_within_atomic_spheres_μB": {"Cr": 2.38}}, "structure": {"cell": {"a": 5.409, "b": 5.429, "c": 19.609, "beta": 103.84}, "sites": [["Ba", "4g", 0.1825, 0.2413, 0.4316], ["Ca", "2e", 0, 0.6746, 0.25], ["Ca", "2f", 0.5, 0.2062, 0.25], ["Cr", "4g", 0.3159, 0.2238, 0.6195], ["F", "4g", 0.0055, 0.2845, 0.9436], ["F", "4g", 0.1487, 0.0235, 0.6774], ["F", "4g", 0.2352, 0.3699, 0.3093], ["F", "4g", 0.2502, 0.4973, 0.675], ["F", "4g", 0.3417, 0.0563, 0.0632], ["F", "4g", 0.3733, 0.1307, 0.8155], ["F", "4g", 0.4683, 0.4091, 0.5605]], "relaxed_in": "r²SCAN+U (U = 1 eV on Cr)", "starting_structure": "a calculated one from the Materials Project"}, "ground_state": {"method": "r²SCAN+U", "program": "dft", "energy_above_hull_meV_per_atom": 2, "band_gap_eV": 4.18, "magnetic_order": "ferromagnetic", "kind_of_order_is_decided_in_this_method": false}, "notes_on_the_results": {"notes": ["Both edges belong to the majority spin.", "The remaining notes are on the crystal's structure and ground state.", "The magnetic order is undecided, since the lowest states are too close to rank with confidence.", "The gap depends on the order: in r²SCAN+U and on the same k-points, another state, with opposed spins and no net moment, has a gap that is 0.07 eV wider."]}, "run_times": {"this_property": ["HSE06 single point with band energies (40 atoms, 12 k-points, bands at 6 k-points, spin-polarised): 81 s on 32 vCPUs (AMD EPYC)."]}}